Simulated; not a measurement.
{"formula": "Tl2GaNp3O12", "space_group": "P-1", "property": "relaxed structure and formation energy", "method": {"name": "r²SCAN+U (U = 1 eV on Np)", "program": "dft", "known_error": "On 18 oxides and halides of Np and Pu in our tests, each left out of the fit of its elements' energies, it missed measured formation enthalpies by 0.04 eV per atom on average, but, partly against estimated enthalpies, it put some halides 0.05 to 0.27 too low."}, "notes": ["DFT took every step of the relaxation. No distortion of lower symmetry was looked for, except any that an order of spins or orbitals brings, so the crystal may be unstable against one.", "The values with spin–orbit coupling rest on a further run, with no atom moved and the spins started along c. All the others leave it out.", "The hull is built from a list of measured and predicted phases of these elements, in the same method. Most of those were relaxed by a learned potential and then loosely by DFT, which in a few left the potential's cell as it was.", "The energies of the metals with a U, and of O₂, F₂ and Cl₂, each have a shift that is fitted to measured formation enthalpies.", "A label such as Np1 counts that element's sites, in the structure's order.", "The formation energy is relative to hcp Tl, α-Ga, Np's fitted energy and O₂'s fitted energy.", "Our list of phases has no other structure of this formula, so none was compared.", "The moments on neptunium are the spins alone, without the orbital moment, which opposes the spin and is usually as large or larger. The real moments on neptunium, and their order, may be quite different, or they may vanish.", "Neptunium has no stable isotope, so this crystal is radioactive.", "The formation energy isn't corrected for spin–orbit coupling.", "In our tests on NpO₂ and PuO₂, the gap in r²SCAN+U was 0.9 to 1.4 eV too narrow (against the measured gaps in McCleskey et al., J. Appl. Phys. 113, 013515, 2013).", "With spin–orbit coupling a gap in r²SCAN+U is usually too narrow, so it needn't be nearer the real one than the gap without.", "r²SCAN+U can choose the wrong magnetic order, or give one to a crystal that really has none.", "With a U, an order of the f orbitals can distort a crystal far more than it really does."], "caution": "Some of these results are doubtful; see the notes after them.", "values": {"formation_energy_eV_per_atom": -2.335, "energy_above_hull_meV_per_atom": 95, "band_gap_eV": 1.38, "gap_is_direct": false, "least_direct_gap_eV": 1.39, "density_g_per_cm3": 7.3, "volume_Å3_per_atom": 17.47, "magnetic_order": "ferrimagnetic", "kind_of_order_is_decided_in_this_method": true, "net_moment_μB_per_formula_unit": 0.0, "band_gap_with_spin_orbit_eV": 1.0, "dimensions_of_bonding": 3, "is_polar": false, "nearest_neighbours_Å": {"Np–O": 1.9, "Ga–O": 1.94, "Tl–O": 2.72}, "neighbours": {"Tl": "6 O at 2.72 to 3.16 Å [2 more O at 3.48 to 3.54 Å]", "Ga": "6 O (2 at 1.94, 2 at 1.96 and 2 at 2.01 Å) [GaO₆ octahedron, angles 87 to 93°]", "Np1": "6 O (2 at 1.90, 2 at 1.93 and 2 at 2.22 Å) [NpO₆ octahedron, uneven bonds]", "Np2": "6 O (2 at 1.92, 2 at 2.01 and 2 at 2.30 Å) [NpO₆ octahedron, uneven bonds, angles 85 to 95°]", "Np3": "6 O (2 at 1.97, 2 at 2.01 and 2 at 2.23 Å) [NpO₆ octahedron, uneven bonds]", "O1 and O2": "1 Np at 1.90 to 1.92 Å, 1 Ga at 1.96 to 2.01 Å and 1 Tl at 3.15 to 3.16 Å", "O3": "2 Np at 1.93 and 2.30 Å (138° apart) and 1 Tl at 3.15 Å", "O4": "1 Ga at 1.94 Å, 1 Np at 1.97 Å and 1 Tl at 2.72 Å", "O5 and O6": "2 Np at 2.01 to 2.23 Å (136 to 138° apart) and 1 Tl at 2.92 to 3.09 Å"}, "shortest_distances_of_other_pairs_Å": {"Ga–Np": 3.7, "Tl–Ga": 3.73, "Tl–Np": 3.83, "Np–Np": 3.93}, "lowest_mixture_of_other_formulas": [{"formula": "Np2O5", "space_group": "C2/c", "share_of_atoms": 0.583, "formation_energy_eV_per_atom": -3.232, "structure_is_from": "the Materials Project"}, {"formula": "Tl2O3", "space_group": "Ia-3", "share_of_atoms": 0.278, "formation_energy_eV_per_atom": -0.872, "structure_is_from": "the Materials Project"}, {"formula": "Ga2O3", "space_group": "C2/m", "share_of_atoms": 0.139, "formation_energy_eV_per_atom": -2.176, "structure_is_from": "the Materials Project"}], "energy_above_that_mixture_meV_per_atom": 95}, "structure": {"cell": {"a": 7.393, "b": 7.396, "c": 7.408, "alpha": 64.59, "beta": 64.54, "gamma": 64.26}, "sites": [["Tl", "2i", 0.4907, 0.683, 0.6943], ["Ga", "1a", 0, 0, 0], ["Np", "1b", 0, 0, 0.5], ["Np", "1c", 0, 0.5, 0], ["Np", "1d", 0.5, 0, 0], ["O", "2i", 0.0575, 0.7007, 0.0502], ["O", "2i", 0.0623, 0.0526, 0.6932], ["O", "2i", 0.0731, 0.705, 0.656], ["O", "2i", 0.299, 0.9366, 0.9453], ["O", "2i", 0.3091, 0.3383, 0.9383], ["O", "2i", 0.3342, 0.9491, 0.3055]], "relaxed_in": "r²SCAN+U (U = 1 eV on Np)", "before_relaxation": {"source": "a calculated one from the Alexandria database", "space_group": "R-3m", "cell": {"a": 7.862, "c": 17.674}, "sites": [["Tl", "6c", 0, 0, 0.3805], ["Ga", "3a", 0, 0, 0], ["Np", "9d", 0.5, 0, 0.5], ["O", "18h", 0.1213, 0.8787, 0.9371], ["O", "18h", 0.1298, 0.8702, 0.1931]]}}, "notes_on_the_results": {"notes": ["The crystal's relaxation began in space group R-3m with 18 atoms in the primitive cell, and didn't keep that symmetry.", "Through its 6 O, Tl shares faces with 1 Ga and 2 Np, and corners with 3 Np. Through its 6 O, Ga shares faces with 2 Tl, and corners with 6 Np. Through their 6 O, Np1 and Np2 each share faces with 2 Tl, and corners with 2 Ga and 4 Np (Np–O–Np 136 to 138°). Through its 6 O, Np3 shares corners with 6 Tl, 2 Ga and 4 Np (Np–O–Np 136 to 138°).", "Occupations of the f shells' natural orbitals, out of 1 for each spin, with U = 1 eV on Np: Np3, majority 1.00, 0.44, 0.39, 0.24, 0.17, 0.13, 0.12 and minority 0.33, 0.29, 0.17, 0.16, 0.12, 0.11, 0.00; Np1, 0.48, 0.45, 0.24, 0.23, 0.22, 0.19, 0.00 in both spins; Np2, majority 1.00, 0.47, 0.40, 0.20, 0.17, 0.14, 0.11 and minority 0.38, 0.29, 0.17, 0.14, 0.13, 0.10, 0.00. These 5f orbitals are found without spin–orbit coupling, which would mix them, so the real states are combinations of them.", "The electrons with a U may settle in several states, and this is the lowest that a search found in this cell. The orbitals with a U have less symmetry than the starting structure, and the atoms were free to follow.", "The band gap is indirect, from Γ to the zone-boundary point k = (0.5, 0, 0). Both edges of the gap belong to the spin of the negative moments. The least direct gap within one spin lies at Γ. Here k is in the reciprocal axes of the conventional cell."]}, "run_times": {"relaxation_and_ground_state": ["The learned potential PET-OMat, first guess at the structure, which DFT may not use (18 atoms): 9 s on 4 vCPUs (AMD EPYC).", "r²SCAN+U single point, 16 runs (18 atoms): from 30 s (3×3×3 k-mesh, spin-polarised) to 2.9 min (36 k-points, spin-polarised) on 4 vCPUs (Intel Xeon), summing to 31 min.", "r²SCAN+U single point, 47 runs: from 15 s (18 atoms, 36 k-points, spin-polarised, light settings) to 1.8 min (36 atoms, 18 k-points, spin-polarised, light settings) on 16 vCPUs (Intel Xeon), summing to 37 min.", "r²SCAN+U search for the lowest filling of the orbitals, 6 runs (18 atoms, spin-polarised, light settings): from 58 s (12 k-points) to 12 min (2×2×2 k-mesh) on 4 vCPUs (Intel Xeon), summing to 36 min.", "r²SCAN+U relaxation, 11 runs (spin-polarised): from 1.7 min (18 atoms, 3×3×3 k-mesh, 8 steps) to 10 min (18 atoms, 36 k-points, 23 steps) on 16 vCPUs (Intel Xeon), summing to 52 min.", "r²SCAN+U single point with band energies, 3 runs (18 atoms, spin-polarised): from 43 s (3×3×3 k-mesh, bands at 14 k-points) to 2.9 min (144 k-points, bands at 155 k-points) on 16 vCPUs (Intel Xeon), summing to 5.2 min.", "r²SCAN+U+SOC single point with band energies, 2 runs (18 atoms, 3×3×3 k-mesh): 4.0 min (bands at 14 k-points) and 23 min (with a search for the band edges over many further k-points) on 16 vCPUs (Intel Xeon).", "Together these used 37 vCPU-hours."]}}